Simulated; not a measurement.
{"material": "amorphous Nd₀.₆Sc₀.₄O₁.₂₉N₀.₁₄ on monolayer WSe₂", "family": "amorphous insulators on monolayer channels", "design": {"channel": "WSe2", "host": "Nd", "guest": "Sc", "share": 0.4, "nitrogen": 0.1}, "what": "one periodic stack of amorphous Nd₀.₆Sc₀.₄O₁.₂₉N₀.₁₄ and monolayer WSe₂, with two interfaces", "formula": "Nd30Sc20W12H8N8O67Se24", "method": "A stack is periodic, with one perfect trigonal prismatic sheet of 12 formula units between the two faces of a film of the insulator. The film was melted and quenched alone by the learned potential PET-MAD, with every mass set to 25 u, and four hydrogens on each face, which extra anions balance (two H₂O in an oxide). Restraints kept it within 21 Å, the anions apart, and each hydrogen on an anion near its face. That potential, with D3's dispersion, laid the sheet on the film and set the stack's height. Then r²SCAN+rVV10 relaxed its atoms for up to about eight steps at Γ, and r²SCAN at one other k-point lined up the sheet and the film's middle by the potentials at their atoms. The insulator's edges are medians over 6 cells of the glass alone, which PET-MAD quenched and r²SCAN relaxed. They are from PBE0 with 1/ε∞ of exact exchange, in one snapshot of PET-MAD's zero-point and 300 K vibrations. The sheet is cut from the 2H crystal, as r²SCAN+rVV10 relaxes that. Its edges are the free sheet's in HSE06, each moved as spin–orbit coupling moves r²SCAN's. The code is our DFT code, but for the crystal, the spin–orbit shifts and the glass's ε∞, which are VASP's.", "check_against_measurements": {"summary": "This method failed its check, against 20 barriers for holes by photoemission on MoS₂ and WS₂ of one or more layers. A change of insulator was 1.31 eV off (root mean square), where 0.5 was allowed and predicting no change gives 1.28. The values were 1.0 eV off, and the worst, one each of TiO₂ and ZnO, 2.5 eV. Three changes of channel on silica were 0.95 eV off, against 0.57. Six conduction edges by internal photoemission were from 0.4 eV too low to 1.4 eV too high. These figures are from before hydrogen was tethered to the anions in the melt. The channel's gap, which the barrier for electrons subtracts, is unchecked, as are the density, the permittivity and the bonds.", "properties": {}}, "known_limit": "Where our DFT code holds a lanthanide's 4f shell in the core, it uses pslibrary's PAW files with an added f projector. That projector was set by agreement with VASP, so a repeat in VASP isn't wholly independent.", "caveats": ["The barriers rest on the dipoles of the film's faces, which the potential and the assumed amount of hydrogen set, and the standard errors leave that out. The potential feels no long-range field, and nothing keeps a film unpolarised. So a stack's barriers are for the film's middle, between faces whose own can differ by 2 eV. An insulator that is grown on a sheet may meet it quite differently, and its screening of the sheet's gap isn't included.", "A stack has a gap if r²SCAN gives it over 0.3 eV at its one k-point. The others are averaged in, and the mean is unsound if they are the majority.", "The learned potential treated Nd as La. DFT has Nd with its 4f shell in the core, so the edges leave out any 4f levels.", "By our own rule, a cell is partly crystallised if its cations' strongest Bragg peak is over half a perfect crystal's. Glassy ones have 0.15 to 0.4 of it, and some lie between.", "The hybrid's gaps of these glasses can miss those of real films by about 2 eV either way. Silica's is 9.9 eV against a measured 8.9 (Afanas'ev and Stesmans, 2000).", "The quick quench leaves defects in some films, such as molecules of water, or silicon with under four anions."], "this_stack": {"electron_barrier_ev": 2.886, "hole_barrier_ev": -0.457, "r2scan_gap_at_one_k_point_ev": 0.126}, "mean_of_all_stacks": {"electron_barrier_ev": 2.595, "hole_barrier_ev": -0.166, "percent_with_a_gap": 86.667}, "partly_crystallised": false, "strongest_bragg_peak_of_the_cations": 0.345, "closest_pair_across_without_hydrogen": {"atoms": "Se–Nd", "angstrom": 3.07}, "hydrogens_on_no_anion": 0, "oxygens_with_two_or_more_hydrogens": 0, "quench_ps": 15.6, "structure_from_learned_potential": {"lattice_angstrom": [[11.424, 0.0, 0.0], [-5.712, 9.894, 0.0], [0.0, 0.0, 26.749]], "sites_fractional": [["W", 0.1657, 0.6728, 0.0431], ["Se", 0.8293, 0.3401, 0.9778], ["Se", 0.8315, 0.3391, 0.1036], ["W", 0.3324, 0.0075, 0.0423], ["Se", 0.0001, 0.672, 0.9813], ["Se", 0.9969, 0.673, 0.1042], ["W", 0.1677, 0.1735, 0.0394], ["Se", 0.8293, 0.8361, 0.9796], ["Se", 0.8328, 0.8424, 0.1036], ["W", 0.328, 0.503, 0.0431], ["Se", 0.998, 0.1741, 0.9772], ["Se", 0.9985, 0.1761, 0.0978], ["W", 0.4987, 0.8422, 0.0433], ["Se", 0.1674, 0.5097, 0.9794], ["Se", 0.1615, 0.5039, 0.1048], ["W", 0.4972, 0.3387, 0.0418], ["Se", 0.1664, 0.0041, 0.9786], ["Se", 0.1636, 0.0072, 0.1033], ["W", 0.6647, 0.6721, 0.0432], ["Se", 0.3338, 0.3421, 0.9784], ["Se", 0.3293, 0.336, 0.1042], ["W", 0.8283, 0.0051, 0.0397], ["Se", 0.4955, 0.6718, 0.9841], ["Se", 0.4969, 0.6721, 0.1052], ["W", 0.6648, 0.1727, 0.0411], ["Se", 0.3323, 0.8404, 0.9812], ["Se", 0.3314, 0.841, 0.1054], ["W", 0.8304, 0.505, 0.0419], ["Se", 0.4976, 0.1725, 0.9793], ["Se", 0.4995, 0.1737, 0.1041], ["W", 0.9984, 0.8397, 0.0415], ["Se", 0.6642, 0.5067, 0.9802], ["Se", 0.6643, 0.5046, 0.1046], ["W", 0.9977, 0.344, 0.0397], ["Se", 0.6611, 0.0041, 0.9783], ["Se", 0.6676, 0.0087, 0.1041], ["N", 0.4938, 0.9212, 0.3715], ["O", 0.3757, 0.9117, 0.7881], ["N", 0.6075, 0.4528, 0.4045], ["O", 0.7864, 0.7624, 0.7642], ["O", 0.1422, 0.3054, 0.2421], ["O", 0.1286, 0.5412, 0.2992], ["O", 0.4183, 0.1443, 0.4585], ["O", 0.3767, 0.4145, 0.4618], ["O", 0.9669, 0.4331, 0.8132], ["O", 0.9422, 0.5951, 0.5505], ["O", 0.5343, 0.9625, 0.684], ["O", 0.2038, 0.882, 0.3254], ["Sc", 0.5666, 0.3753, 0.6022], ["Sc", 0.381, 0.7629, 0.435], ["O", 0.7705, 0.9638, 0.3219], ["N", 0.3784, 0.1469, 0.595], ["O", 0.5716, 0.7433, 0.449], ["O", 0.5513, 0.7075, 0.6767], ["O", 0.1287, 0.1753, 0.5273], ["N", 0.2002, 0.1508, 0.33], ["Sc", 0.0608, 0.7857, 0.3933], ["Nd", 0.8447, 0.5341, 0.7923], ["Nd", 0.4812, 0.5888, 0.5265], ["Nd", 0.6778, 0.8969, 0.7398], ["O", 0.4693, 0.3762, 0.5425], ["Sc", 0.988, 0.1924, 0.7027], ["Sc", 0.4814, 0.5523, 0.8122], ["Nd", 0.9437, 0.05, 0.5875], ["Nd", 0.4165, 0.4772, 0.3795], ["O", 0.2957, 0.6019, 0.4845], ["Nd", 0.1615, 0.9887, 0.4959], ["Sc", 0.7875, 0.7978, 0.3011], ["Sc", 0.2766, 0.26, 0.2675], ["Nd", 0.6623, 0.2053, 0.699], ["O", 0.7242, 0.6085, 0.2669], ["Sc", 0.0067, 0.3555, 0.2685], ["O", 0.8727, 0.5533, 0.7048], ["Nd", 0.6962, 0.104, 0.2879], ["O", 0.2402, 0.6806, 0.7134], ["O", 0.0203, 0.9667, 0.8549], ["Nd", 0.9967, 0.0894, 0.2036], ["Nd", 0.6509, 0.5847, 0.6926], ["Sc", 0.1029, 0.9634, 0.2917], ["Nd", 0.7901, 0.1912, 0.8244], ["O", 0.6524, 0.5473, 0.8445], ["O", 0.0603, 0.7598, 0.7722], ["O", 0.0988, 0.5571, 0.6253], ["O", 0.6294, 0.6941, 0.3507], ["Nd", 0.3246, 0.2611, 0.7128], ["O", 0.1697, 0.8606, 0.6731], ["O", 0.1208, 0.3209, 0.4192], ["Nd", 0.1684, 0.859, 0.845], ["Sc", 0.679, 0.9237, 0.495], ["O", 0.5643, 0.059, 0.8517], ["O", 0.4666, 0.7101, 0.7835], ["Sc", 0.4822, 0.848, 0.8392], ["O", 0.7126, 0.5798, 0.6096], ["O", 0.8668, 0.1697, 0.2314], ["Nd", 0.0911, 0.4914, 0.3831], ["O", 0.2603, 0.4349, 0.5671], ["Nd", 0.871, 0.5026, 0.4743], ["N", 0.8128, 0.1508, 0.7401], ["Nd", 0.3051, 0.5423, 0.6543], ["Nd", 0.1592, 0.1823, 0.8376], ["Sc", 0.1767, 0.3713, 0.4926], ["Sc", 0.0683, 0.6512, 0.6826], ["O", 0.0883, 0.1127, 0.7534], ["O", 0.5482, 0.7119, 0.8731], ["O", 0.9329, 0.6836, 0.8665], ["Sc", 0.6379, 0.868, 0.3795], ["O", 0.013, 0.8895, 0.573], ["Sc", 0.5276, 0.3545, 0.4721], ["O", 0.965, 0.7639, 0.4621], ["O", 0.1725, 0.3714, 0.7121], ["Nd", 0.8999, 0.3647, 0.5855], ["N", 0.2773, 0.7247, 0.8619], ["O", 0.4906, 0.9202, 0.2497], ["O", 0.3353, 0.6257, 0.3739], ["Nd", 0.3528, 0.0931, 0.3724], ["Nd", 0.1952, 0.666, 0.5466], ["O", 0.8186, 0.3681, 0.261], ["Nd", 0.7489, 0.6914, 0.4264], ["O", 0.9303, 0.9022, 0.2501], ["O", 0.7041, 0.5712, 0.5004], ["Nd", 0.797, 0.8099, 0.8543], ["O", 0.471, 0.3996, 0.294], ["Sc", 0.35, 0.9006, 0.7153], ["O", 0.5005, 0.4523, 0.7538], ["O", 0.6781, 0.2942, 0.4933], ["O", 0.4263, 0.1141, 0.7259], ["Nd", 0.5079, 0.09, 0.5449], ["O", 0.5057, 0.9327, 0.4817], ["O", 0.6185, 0.2134, 0.3466], ["Nd", 0.6102, 0.8718, 0.6175], ["Nd", 0.199, 0.5565, 0.7921], ["O", 0.6663, 0.2796, 0.7846], ["O", 0.1553, 0.9858, 0.414], ["O", 0.9399, 0.2726, 0.3353], ["Nd", 0.989, 0.1187, 0.3786], ["O", 0.4121, 0.7206, 0.5852], ["O", 0.1451, 0.122, 0.6389], ["O", 0.2615, 0.8954, 0.5495], ["O", 0.0187, 0.4163, 0.5065], ["O", 0.2898, 0.4264, 0.8269], ["O", 0.7201, 0.9498, 0.8242], ["O", 0.7121, 0.0526, 0.556], ["O", 0.6788, 0.2825, 0.6148], ["O", 0.3078, 0.1149, 0.8314], ["O", 0.9183, 0.5653, 0.3851], ["O", 0.9324, 0.8328, 0.3494], ["Sc", 0.8357, 0.6972, 0.5567], ["Nd", 0.7207, 0.4446, 0.3315], ["N", 0.776, 0.0205, 0.4303], ["Nd", 0.64, 0.1302, 0.4252], ["O", 0.1946, 0.0875, 0.2314], ["Sc", 0.4723, 0.1205, 0.8034], ["O", 0.8556, 0.9569, 0.6743], ["Nd", 0.3248, 0.7702, 0.3114], ["Nd", 0.9987, 0.8975, 0.7236], ["O", 0.7302, 0.8173, 0.5475], ["O", 0.9455, 0.2291, 0.633], ["N", 0.4333, 0.4035, 0.6473], ["O", 0.1941, 0.7327, 0.4188], ["Sc", 0.2862, 0.271, 0.5862], ["Sc", 0.2029, 0.9774, 0.6114], ["H", 0.4742, 0.9114, 0.2142], ["H", 0.7678, 0.6157, 0.2353], ["H", 0.7977, 0.3668, 0.226], ["H", 0.5363, 0.4787, 0.275], ["H", 0.92, 0.6387, 0.8982], ["H", 0.2567, 0.6684, 0.8939], ["H", 0.5154, 0.6746, 0.9059], ["H", 0.6421, 0.5149, 0.8784]]}, "structure_after_r2scan": {"lattice_angstrom": [[11.424, 0.0, 0.0], [-5.712, 9.894, 0.0], [0.0, 0.0, 26.749]], "sites_fractional": [["W", 0.1179, 0.6575, 0.0418], ["Se", 0.7819, 0.3244, 0.9777], ["Se", 0.7827, 0.3238, 0.1034], ["W", 0.2824, 0.991, 0.0417], ["Se", 0.9507, 0.6574, 0.98], ["Se", 0.9493, 0.6576, 0.1034], ["W", 0.1186, 0.1568, 0.0402], ["Se", 0.783, 0.823, 0.9779], ["Se", 0.7832, 0.8251, 0.1034], ["W", 0.28, 0.4879, 0.0416], ["Se", 0.9496, 0.1581, 0.9781], ["Se", 0.9482, 0.1578, 0.1], ["W", 0.4495, 0.8259, 0.0415], ["Se", 0.1173, 0.4924, 0.9782], ["Se", 0.115, 0.4899, 0.1042], ["W", 0.449, 0.3237, 0.0411], ["Se", 0.1175, 0.9901, 0.9781], ["Se", 0.1154, 0.9908, 0.104], ["W", 0.6168, 0.6579, 0.0412], ["Se", 0.2836, 0.3243, 0.9781], ["Se", 0.2823, 0.3224, 0.1038], ["W", 0.7796, 0.988, 0.0398], ["Se", 0.446, 0.6563, 0.9806], ["Se", 0.4487, 0.6569, 0.1036], ["W", 0.6169, 0.157, 0.0406], ["Se", 0.2829, 0.8252, 0.979], ["Se", 0.2832, 0.8248, 0.1044], ["W", 0.7819, 0.4895, 0.0412], ["Se", 0.449, 0.1567, 0.9786], ["Se", 0.4509, 0.1578, 0.1036], ["W", 0.9502, 0.8257, 0.041], ["Se", 0.6157, 0.4907, 0.9787], ["Se", 0.616, 0.4906, 0.1036], ["W", 0.9494, 0.3277, 0.0402], ["Se", 0.6142, 0.9896, 0.9775], ["Se", 0.6171, 0.9913, 0.1035], ["N", 0.5102, 0.9378, 0.3741], ["O", 0.4024, 0.9094, 0.7827], ["N", 0.6305, 0.4743, 0.409], ["O", 0.8036, 0.7655, 0.7547], ["O", 0.1376, 0.3149, 0.2424], ["O", 0.1376, 0.5561, 0.3011], ["O", 0.4225, 0.1564, 0.4556], ["O", 0.387, 0.4293, 0.462], ["O", 0.9902, 0.423, 0.8106], ["O", 0.9584, 0.6086, 0.5553], ["O", 0.5597, 0.9684, 0.6799], ["O", 0.221, 0.9065, 0.324], ["Sc", 0.5849, 0.3887, 0.6006], ["Sc", 0.3936, 0.7773, 0.4366], ["O", 0.786, 0.9757, 0.3259], ["N", 0.3934, 0.1609, 0.596], ["O", 0.5837, 0.7557, 0.4528], ["O", 0.5533, 0.7059, 0.6792], ["O", 0.1436, 0.1836, 0.5276], ["N", 0.1884, 0.1538, 0.3303], ["Sc", 0.069, 0.7935, 0.396], ["Nd", 0.863, 0.5152, 0.7869], ["Nd", 0.4867, 0.5978, 0.5254], ["Nd", 0.6933, 0.8971, 0.7356], ["O", 0.479, 0.3908, 0.5436], ["Sc", 0.0172, 0.2045, 0.6992], ["Sc", 0.4947, 0.5358, 0.8141], ["Nd", 0.9566, 0.0607, 0.5852], ["Nd", 0.4439, 0.5033, 0.3811], ["O", 0.2999, 0.6138, 0.4848], ["Nd", 0.1803, 0.0035, 0.4964], ["Sc", 0.7926, 0.7998, 0.3044], ["Sc", 0.2712, 0.2705, 0.2703], ["Nd", 0.6876, 0.2095, 0.6964], ["O", 0.7242, 0.6003, 0.2761], ["Sc", 0.0073, 0.371, 0.2719], ["O", 0.8855, 0.5136, 0.7015], ["Nd", 0.7034, 0.1138, 0.2964], ["O", 0.2613, 0.6815, 0.7149], ["O", 0.0375, 0.9579, 0.8535], ["Nd", 0.9941, 0.1032, 0.2085], ["Nd", 0.6479, 0.5823, 0.6942], ["Sc", 0.1059, 0.9718, 0.2908], ["Nd", 0.8126, 0.1835, 0.8176], ["O", 0.683, 0.5439, 0.8368], ["O", 0.062, 0.7479, 0.7586], ["O", 0.123, 0.5694, 0.6274], ["O", 0.6422, 0.7075, 0.3563], ["Nd", 0.3435, 0.2535, 0.7075], ["O", 0.189, 0.8664, 0.6703], ["O", 0.1228, 0.3333, 0.423], ["Nd", 0.1823, 0.8482, 0.8295], ["Sc", 0.6887, 0.9371, 0.497], ["O", 0.5872, 0.0511, 0.8485], ["O", 0.484, 0.6927, 0.785], ["Sc", 0.4999, 0.8395, 0.8359], ["O", 0.7297, 0.5918, 0.6147], ["O", 0.8627, 0.1803, 0.2343], ["Nd", 0.1115, 0.5078, 0.3846], ["O", 0.2733, 0.4459, 0.568], ["Nd", 0.8748, 0.507, 0.48], ["N", 0.8339, 0.1455, 0.7357], ["Nd", 0.3216, 0.5497, 0.6535], ["Nd", 0.18, 0.1679, 0.8271], ["Sc", 0.1831, 0.3833, 0.4947], ["Sc", 0.0861, 0.6555, 0.6882], ["O", 0.1089, 0.1056, 0.7468], ["O", 0.5819, 0.7077, 0.8748], ["O", 0.9608, 0.6758, 0.8578], ["Sc", 0.6522, 0.8828, 0.3829], ["O", 0.0298, 0.9033, 0.5724], ["Sc", 0.533, 0.3634, 0.4734], ["O", 0.9776, 0.7655, 0.4644], ["O", 0.1931, 0.3797, 0.7168], ["Nd", 0.9234, 0.3911, 0.5932], ["N", 0.2917, 0.7238, 0.8573], ["O", 0.5051, 0.9319, 0.2579], ["O", 0.3544, 0.6409, 0.3753], ["Nd", 0.3518, 0.1071, 0.3713], ["Nd", 0.2086, 0.676, 0.5504], ["O", 0.8199, 0.3801, 0.2654], ["Nd", 0.7613, 0.7043, 0.4322], ["O", 0.9289, 0.9112, 0.2513], ["O", 0.7164, 0.5809, 0.5056], ["Nd", 0.8182, 0.8013, 0.841], ["O", 0.4603, 0.4032, 0.3011], ["Sc", 0.3752, 0.9062, 0.7098], ["O", 0.5056, 0.4343, 0.755], ["O", 0.6766, 0.297, 0.4976], ["O", 0.4515, 0.1179, 0.7225], ["Nd", 0.5339, 0.1024, 0.5502], ["O", 0.5171, 0.9486, 0.4845], ["O", 0.6228, 0.2262, 0.3504], ["Nd", 0.6294, 0.8662, 0.6167], ["Nd", 0.2192, 0.5373, 0.7877], ["O", 0.6911, 0.2764, 0.7825], ["O", 0.1571, 0.9914, 0.4149], ["O", 0.9427, 0.2868, 0.3383], ["Nd", 0.9928, 0.138, 0.3808], ["O", 0.4254, 0.7234, 0.5851], ["O", 0.1533, 0.125, 0.6412], ["O", 0.2782, 0.9067, 0.5491], ["O", 0.0275, 0.4294, 0.5136], ["O", 0.302, 0.4121, 0.831], ["O", 0.7382, 0.941, 0.8194], ["O", 0.7202, 0.0549, 0.5615], ["O", 0.692, 0.289, 0.6145], ["O", 0.3249, 0.0969, 0.8268], ["O", 0.9343, 0.5565, 0.3937], ["O", 0.9328, 0.8159, 0.3507], ["Sc", 0.8509, 0.7086, 0.5598], ["Nd", 0.7462, 0.4557, 0.3405], ["N", 0.7848, 0.0367, 0.4332], ["Nd", 0.6346, 0.1365, 0.4278], ["O", 0.1961, 0.1021, 0.2315], ["Sc", 0.4965, 0.1153, 0.8004], ["O", 0.8543, 0.9432, 0.6656], ["Nd", 0.3333, 0.7874, 0.3177], ["Nd", 0.0087, 0.9016, 0.7097], ["O", 0.7472, 0.8294, 0.5475], ["O", 0.9721, 0.2428, 0.6317], ["N", 0.4463, 0.4112, 0.6466], ["O", 0.217, 0.7513, 0.409], ["Sc", 0.2997, 0.2824, 0.5855], ["Sc", 0.2179, 0.984, 0.6092], ["H", 0.4934, 0.9227, 0.2222], ["H", 0.763, 0.5933, 0.2451], ["H", 0.79, 0.3606, 0.2312], ["H", 0.5411, 0.474, 0.2844], ["H", 0.9561, 0.6242, 0.8869], ["H", 0.255, 0.6592, 0.8872], ["H", 0.5525, 0.6664, 0.9071], ["H", 0.6867, 0.5196, 0.8711]]}, "definitions": "The barrier for holes is the channel's valence edge less the insulator's, and that for electrons is the insulator's conduction edge less the channel's. By our own rule, the glass's valence edge passes over one filled level for every 20 anions, which in oxides usually puts it 0.2 to 0.7 eV under the highest, and with nitrogen can put it further. Its conduction edge passes over up to as many empty levels that are spread over fewer than ten atoms.", "run_times": ["r²SCAN and HSE06 on the channel in our DFT code, 2 runs (3 to 12 atoms): 24 to 45 s each on 16 vCPUs (AMD EPYC, Intel Xeon).", "melt, quench and vibrations of the glass with PET-MAD, 6 runs (97 atoms): 1,267 to 1,972 s each on 4 vCPUs (AMD EPYC, Intel Xeon).", "r²SCAN relaxation of the glass in our DFT code, 6 runs (97 atoms): 132 to 431 s each on 16 vCPUs (AMD EPYC, Intel Xeon).", "levels of the glass in our DFT code, once with HSE06 and twice with dielectric-dependent PBE0, 6 runs (97 atoms): 214 to 606 s each on 16 vCPUs (AMD EPYC, Intel Xeon).", "melt and quench of the film with PET-MAD, 16 runs (133 atoms): 885 to 2,456 s each on 4 vCPUs (AMD EPYC, Intel Xeon).", "relaxation of the sheet on the film with PET-MAD and D3, 16 runs (169 atoms): 259 to 741 s each on 4 vCPUs (AMD EPYC, Intel Xeon).", "r²SCAN+rVV10 relaxation of the stack in our DFT code, 15 runs (169 atoms): 97 to 375 s each on 16 vCPUs (AMD EPYC, Intel Xeon).", "r²SCAN+rVV10 relaxation of the stack in our DFT code, with no result as it stopped with an error, 2 runs: 35 to 36 s each on 16 vCPUs (AMD EPYC)."]}